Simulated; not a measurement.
{"formula": "FeIr4CuGa2", "space_group": "P4/mmm", "property": "electric field gradients and quadrupole couplings", "method": {"name": "r²SCAN", "program": "dft", "known_error": "These runs use the DFT code's usual PAW data, as the ground state did."}, "notes": ["The gradients are for atoms at rest. Vzz is the tensor's principal value of largest size. A coupling is the size of eQVzz/h, for the isotope's tabulated quadrupole moment Q (Stone, IAEA, INDC(NDS)-0833, 2021). A site's number counts its element's sites in the structure's order.", "Spin–orbit coupling is left out, which can move the gradients at and beside Ir. In our tests it moved some heavy elements' by next to nothing, and Bi's in Bi₂Se₃ by over half.", "The gradients are those of the magnetic state, whose order, uneven filling of the orbitals or slight distortion can give a site a gradient or an asymmetry that the structure's symmetry forbids. Where it makes a site's atoms differ, the largest is given. An NQR line leaves out the hyperfine field of that order, which would split it.", "The remaining notes are on the crystal's structure and ground state.", "r²SCAN puts the magnetic metals Cr, Fe and Co too low in energy beside many of their compounds, so one that has been made can seem unstable, most of all where that element is among its competing phases.", "r²SCAN can give a metal moments that are too large, or that the real one lacks, and can choose the wrong order."], "caution": "Some of these results are doubtful; see the notes after them.", "values": {"sites": {"Fe": {"Vzz_1e21_V_per_m2": 0.76, "asymmetry": 0.0}, "Ir": {"Vzz_1e21_V_per_m2": 2.59, "asymmetry": 0.39, "Vzz_axis": "at right angles to c", "isotope": "191Ir", "quadrupole_coupling_size_MHz": 51.2, "highest_NQR_line_MHz": 26.2}, "Cu": {"Vzz_1e21_V_per_m2": 0.5, "asymmetry": 0.0, "isotope": "63Cu", "quadrupole_coupling_size_MHz": 2.64, "highest_NQR_line_MHz": 1.32}, "Ga1": {"Vzz_1e21_V_per_m2": -0.1, "asymmetry": 0.0, "isotope": "69Ga", "quadrupole_coupling_size_MHz": 0.41, "highest_NQR_line_MHz": 0.205}, "Ga2": {"Vzz_1e21_V_per_m2": 0.09, "asymmetry": 0.0, "isotope": "69Ga", "quadrupole_coupling_size_MHz": 0.361, "highest_NQR_line_MHz": 0.18}}}, "structure": {"cell": {"a": 4.24, "c": 5.994}, "sites": [["Fe", "1a", 0, 0, 0], ["Ir", "4i", 0, 0.5, 0.2495], ["Cu", "1d", 0.5, 0.5, 0.5], ["Ga", "1b", 0, 0, 0.5], ["Ga", "1c", 0.5, 0.5, 0]], "relaxed_in": "r²SCAN", "starting_structure": "a calculated one from the Open Quantum Materials Database"}, "ground_state": {"method": "r²SCAN", "program": "dft", "energy_above_hull_meV_per_atom": 13, "magnetic_order": "ferromagnetic"}, "notes_on_the_results": {"notes": ["By Löwdin's projections in the DFT code, Ir's d orbitals hold 8.16 electrons, and dxy + dx²−y² − (dxz + dyz)/2 − dz² is +0.04, with z along the axis of Vzz. These counts move charge from anions to cations, so they compare only between sites with like neighbours, and to about 0.03 electron. A positive imbalance makes Vzz more positive, but uneven p orbitals, which aren't counted, often outweigh it.", "The gradient at Ir is less sure than the known error says.", "At Fe, Cu, Ga1 and Ga2, a coarser mesh of k-points may change the gradient by up to a quarter, or by 0.04 × 10²¹ V/m² where it is small."]}, "run_times": {"this_property": ["r²SCAN single point with electric field gradients (8 atoms, 3,528 k-points, spin-polarised): 24 s on 16 vCPUs (AMD EPYC).", "r²SCAN single point with electric field gradients on a coarser k-mesh as a check (8 atoms, 1,694 k-points, spin-polarised): 88 s on 4 vCPUs (Intel Xeon).", "r²SCAN single point (8 atoms, 784 k-points, spin-polarised): 70 s on 4 vCPUs (AMD EPYC).", "Together these used 17 vCPU-minutes."]}}